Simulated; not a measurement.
{"material": "amorphous Sr₀.₈Dy₀.₂O₁.₁ on GaN", "family": "amorphous insulators on GaN and silicon carbide", "design": {"channel": "GaN", "host": "Sr", "guest": "Dy", "share": 0.2, "nitrogen": 0}, "what": "one periodic stack of partly crystallised Sr₀.₈Dy₀.₂O₁.₁ and GaN(0001), with two interfaces", "formula": "Dy10Ga120Sr40H18N120O64", "method": "Quenched from the melt with the learned potential PET-MAD, and partly relaxed in r²SCAN (our DFT code) with the channel's inner planes held. The barriers use this stack's line-up, HSE06 edges for the channel, and dielectric-dependent PBE0 edges for the vibrating glass. The channel is two mirrored halves, whose backs are capped with hydrogen and face each other across a gap.", "check_against_measurements": {"summary": "Barriers for holes were compared with 18 photoemission values from three groups, mostly of simple oxides on GaN. A change of insulator within one group's values was 0.63 eV off, against 1.03 eV for predicting no change, but among the metal oxides alone it was hardly better than predicting no change. Barriers for electrons failed the same check (1.6 eV off, no better than no change), and oxynitrides, the interface's own dipole and the other properties are unchecked.", "properties": {"barrier for holes": {"bar": "missed, with an error in a change of 0.63 eV, where 0.5 was allowed and predicting no change gives 1.03", "least_change_taken_as_resolved": "0.65 eV"}}, "failed": {"barrier for electrons": "an error in a change of 1.63 eV, against a bar of 0.50 and 1.60 for predicting no change"}}, "known_limit": "Against 12 measured cases on GaN and SiC, ten of this method's conduction edges were within about 0.8 eV, as often high as low. MgO's was about 3 eV too low, and that of an oxide of Al and Ti 1.5 eV too high. So a change in the barrier for electrons between insulators was no better than predicting none. Where our DFT code holds a lanthanide's 4f shell in the core, it uses pslibrary's PAW files with an added f projector. That projector was set by agreement with VASP, so a repeat in VASP isn't wholly independent.", "caveats": ["The learned potential treated Dy as Y. DFT has Dy with its 4f shell in the core, so the edges leave out any 4f levels.", "By our own rule, a cell is partly crystallised if its cations' strongest Bragg peak is over half a perfect crystal's. Glassy ones have 0.15 to 0.4 of it, and some lie between.", "The hybrid's gaps of these glasses can miss those of real films by about 2 eV either way. Silica's is 9.9 eV against a measured 8.9 (Afanas'ev and Stesmans, 2000), and MgO's barriers on GaN are 2.3 eV for holes and 0.1 for electrons, against a measured 1.2 and 2.8 (Supardan and colleagues, 2019)."], "quench_ps": 13.8, "partly_crystallised": true, "strongest_bragg_peak_of_the_cations": 0.551, "barriers_ev": {"electrons": 1.148, "holes": 0.247}, "r2scan_gap_at_one_k_point_ev": 1.618, "largest_force_left_ev_angstrom": 0.095, "structure_from_learned_potential": {"lattice_angstrom": [[9.567, 5.524, 0.0], [-9.567, 5.524, 0.0], [0.0, 0.0, 51.967]], "sites_fractional": [["Ga", 0.9973, 0.5077, 0.5405], ["Ga", 0.1763, 0.8396, 0.5413], ["Ga", 0.989, 0.9935, 0.5418], ["Ga", 0.1668, 0.3324, 0.5302], ["Ga", 0.3259, 0.6595, 0.5414], ["Ga", 0.3268, 0.172, 0.5426], ["Ga", 0.5092, 0.5021, 0.5433], ["Ga", 0.6606, 0.8307, 0.5397], ["Ga", 0.5061, 0.9992, 0.5404], ["Ga", 0.6588, 0.3286, 0.5431], ["Ga", 0.8332, 0.6655, 0.5308], ["Ga", 0.8395, 0.1742, 0.5402], ["N", 0.1655, 0.669, 0.5277], ["N", 0.3391, 0.0092, 0.5289], ["N", 0.1561, 0.1584, 0.527], ["N", 0.3395, 0.4989, 0.528], ["N", 0.4913, 0.8246, 0.5273], ["N", 0.497, 0.3324, 0.5289], ["N", 0.6661, 0.6661, 0.5262], ["N", 0.8292, 0.0019, 0.5279], ["N", 0.6714, 0.1715, 0.528], ["N", 0.8254, 0.4935, 0.527], ["N", 0.0041, 0.8344, 0.5279], ["N", 0.0031, 0.3431, 0.5267], ["Ga", 0.1671, 0.6674, 0.4904], ["Ga", 0.3351, 0.0019, 0.491], ["Ga", 0.1661, 0.1626, 0.4892], ["Ga", 0.338, 0.5037, 0.4896], ["Ga", 0.4986, 0.8325, 0.4902], ["Ga", 0.4999, 0.3332, 0.4913], ["Ga", 0.6639, 0.6664, 0.4889], ["Ga", 0.8327, 0.0003, 0.4904], ["Ga", 0.6668, 0.1674, 0.4906], ["Ga", 0.8316, 0.4959, 0.4892], ["Ga", 0.0035, 0.8361, 0.4894], ["Ga", 0.9975, 0.3342, 0.4888], ["N", 0.0, 0.5, 0.4776], ["N", 0.1667, 0.8333, 0.4776], ["N", 0.0, 0.0, 0.4776], ["N", 0.1667, 0.3333, 0.4776], ["N", 0.3333, 0.6667, 0.4776], ["N", 0.3333, 0.1667, 0.4776], ["N", 0.5, 0.5, 0.4776], ["N", 0.6667, 0.8333, 0.4776], ["N", 0.5, 0.0, 0.4776], ["N", 0.6667, 0.3333, 0.4776], ["N", 0.8333, 0.6667, 0.4776], ["N", 0.8333, 0.1667, 0.4776], ["Ga", 0.0, 0.5, 0.44], ["Ga", 0.1667, 0.8333, 0.44], ["Ga", 0.0, 0.0, 0.44], ["Ga", 0.1667, 0.3333, 0.44], ["Ga", 0.3333, 0.6667, 0.44], ["Ga", 0.3333, 0.1667, 0.44], ["Ga", 0.5, 0.5, 0.44], ["Ga", 0.6667, 0.8333, 0.44], ["Ga", 0.5, 0.0, 0.44], ["Ga", 0.6667, 0.3333, 0.44], ["Ga", 0.8333, 0.6667, 0.44], ["Ga", 0.8333, 0.1667, 0.44], ["N", 0.1667, 0.6667, 0.4276], ["N", 0.3333, 1.0, 0.4276], ["N", 0.1667, 0.1667, 0.4276], ["N", 0.3333, 0.5, 0.4276], ["N", 0.5, 0.8333, 0.4276], ["N", 0.5, 0.3333, 0.4276], ["N", 0.6667, 0.6667, 0.4276], ["N", 0.8333, 1.0, 0.4276], ["N", 0.6667, 0.1667, 0.4276], ["N", 0.8333, 0.5, 0.4276], ["N", 0.0, 0.8333, 0.4276], ["N", 1.0, 0.3333, 0.4276], ["Ga", 0.1667, 0.6667, 0.39], ["Ga", 0.3333, 1.0, 0.39], ["Ga", 0.1667, 0.1667, 0.39], ["Ga", 0.3333, 0.5, 0.39], ["Ga", 0.5, 0.8333, 0.39], ["Ga", 0.5, 0.3333, 0.39], ["Ga", 0.6667, 0.6667, 0.39], ["Ga", 0.8333, 1.0, 0.39], ["Ga", 0.6667, 0.1667, 0.39], ["Ga", 0.8333, 0.5, 0.39], ["Ga", 0.0, 0.8333, 0.39], ["Ga", 1.0, 0.3333, 0.39], ["N", 0.0, 0.5, 0.3777], ["N", 0.1667, 0.8333, 0.3777], ["N", 0.0, 0.0, 0.3777], ["N", 0.1667, 0.3333, 0.3777], ["N", 0.3333, 0.6667, 0.3777], ["N", 0.3333, 0.1667, 0.3777], ["N", 0.5, 0.5, 0.3777], ["N", 0.6667, 0.8333, 0.3777], ["N", 0.5, 0.0, 0.3777], ["N", 0.6667, 0.3333, 0.3777], ["N", 0.8333, 0.6667, 0.3777], ["N", 0.8333, 0.1667, 0.3777], ["Ga", 0.0, 0.5, 0.34], ["Ga", 0.1667, 0.8333, 0.34], ["Ga", 0.0, 0.0, 0.34], ["Ga", 0.1667, 0.3333, 0.34], ["Ga", 0.3333, 0.6667, 0.34], ["Ga", 0.3333, 0.1667, 0.34], ["Ga", 0.5, 0.5, 0.34], ["Ga", 0.6667, 0.8333, 0.34], ["Ga", 0.5, 0.0, 0.34], ["Ga", 0.6667, 0.3333, 0.34], ["Ga", 0.8333, 0.6667, 0.34], ["Ga", 0.8333, 0.1667, 0.34], ["N", 0.1667, 0.6667, 0.3277], ["N", 0.3333, 1.0, 0.3277], ["N", 0.1667, 0.1667, 0.3277], ["N", 0.3333, 0.5, 0.3277], ["N", 0.5, 0.8333, 0.3277], ["N", 0.5, 0.3333, 0.3277], ["N", 0.6667, 0.6667, 0.3277], ["N", 0.8333, 1.0, 0.3277], ["N", 0.6667, 0.1667, 0.3277], ["N", 0.8333, 0.5, 0.3277], ["N", 0.0, 0.8333, 0.3277], ["N", 1.0, 0.3333, 0.3277], ["H", 0.3333, 1.0, 0.3081], ["H", 0.1667, 0.1667, 0.3081], ["H", 0.3333, 0.5, 0.3081], ["H", 0.5, 0.8333, 0.3081], ["H", 0.6667, 0.6667, 0.3081], ["H", 0.6667, 0.1667, 0.3081], ["H", 0.8333, 0.5, 0.3081], ["H", 0.0, 0.8333, 0.3081], ["H", 1.0, 0.3333, 0.3081], ["Ga", 0.0045, 0.5156, 0.9989], ["Ga", 0.172, 0.8386, 0.9992], ["Ga", 0.9956, 0.9957, 0.0086], ["Ga", 0.1654, 0.3357, 0.0076], ["Ga", 0.3361, 0.6649, 0.0002], ["Ga", 0.3315, 0.1709, 0.9971], ["Ga", 0.5151, 0.4987, 0.9975], ["Ga", 0.6615, 0.8313, 0.9988], ["Ga", 0.5, 0.0045, 0.9993], ["Ga", 0.6837, 0.333, 0.9992], ["Ga", 0.8338, 0.6741, 0.9984], ["Ga", 0.8398, 0.1657, 0.9989], ["N", 0.1726, 0.6721, 0.0127], ["N", 0.3335, 0.0079, 0.0119], ["N", 0.1641, 0.1665, 0.013], ["N", 0.3409, 0.4961, 0.0116], ["N", 0.4982, 0.8352, 0.0123], ["N", 0.507, 0.3294, 0.0105], ["N", 0.6667, 0.6684, 0.0123], ["N", 0.8298, 0.9968, 0.0132], ["N", 0.6732, 0.1624, 0.0126], ["N", 0.8365, 0.5089, 0.0121], ["N", 0.0037, 0.8334, 0.0132], ["N", 0.0004, 0.3414, 0.0121], ["Ga", 0.1675, 0.6674, 0.0498], ["Ga", 0.3337, 0.001, 0.0493], ["Ga", 0.169, 0.1667, 0.0517], ["Ga", 0.3377, 0.5027, 0.0503], ["Ga", 0.5001, 0.8344, 0.0495], ["Ga", 0.5015, 0.3329, 0.0487], ["Ga", 0.6669, 0.667, 0.0494], ["Ga", 0.8297, 0.9993, 0.0509], ["Ga", 0.6665, 0.1657, 0.0497], ["Ga", 0.8332, 0.5011, 0.0495], ["Ga", 0.0003, 0.8298, 0.0509], ["Ga", 0.9971, 0.3345, 0.0505], ["N", 0.0, 0.5, 0.0623], ["N", 0.1667, 0.8333, 0.0623], ["N", 0.0, 0.0, 0.0623], ["N", 0.1667, 0.3333, 0.0623], ["N", 0.3333, 0.6667, 0.0623], ["N", 0.3333, 0.1667, 0.0623], ["N", 0.5, 0.5, 0.0623], ["N", 0.6667, 0.8333, 0.0623], ["N", 0.5, 0.0, 0.0623], ["N", 0.6667, 0.3333, 0.0623], ["N", 0.8333, 0.6667, 0.0623], ["N", 0.8333, 0.1667, 0.0623], ["Ga", 0.0, 0.5, 0.1], ["Ga", 0.1667, 0.8333, 0.1], ["Ga", 0.0, 0.0, 0.1], ["Ga", 0.1667, 0.3333, 0.1], ["Ga", 0.3333, 0.6667, 0.1], ["Ga", 0.3333, 0.1667, 0.1], ["Ga", 0.5, 0.5, 0.1], ["Ga", 0.6667, 0.8333, 0.1], ["Ga", 0.5, 0.0, 0.1], ["Ga", 0.6667, 0.3333, 0.1], ["Ga", 0.8333, 0.6667, 0.1], ["Ga", 0.8333, 0.1667, 0.1], ["N", 0.1667, 0.6667, 0.1123], ["N", 0.3333, 1.0, 0.1123], ["N", 0.1667, 0.1667, 0.1123], ["N", 0.3333, 0.5, 0.1123], ["N", 0.5, 0.8333, 0.1123], ["N", 0.5, 0.3333, 0.1123], ["N", 0.6667, 0.6667, 0.1123], ["N", 0.8333, 1.0, 0.1123], ["N", 0.6667, 0.1667, 0.1123], ["N", 0.8333, 0.5, 0.1123], ["N", 0.0, 0.8333, 0.1123], ["N", 1.0, 0.3333, 0.1123], ["Ga", 0.1667, 0.6667, 0.1499], ["Ga", 0.3333, 1.0, 0.1499], ["Ga", 0.1667, 0.1667, 0.1499], ["Ga", 0.3333, 0.5, 0.1499], ["Ga", 0.5, 0.8333, 0.1499], ["Ga", 0.5, 0.3333, 0.1499], ["Ga", 0.6667, 0.6667, 0.1499], ["Ga", 0.8333, 1.0, 0.1499], ["Ga", 0.6667, 0.1667, 0.1499], ["Ga", 0.8333, 0.5, 0.1499], ["Ga", 0.0, 0.8333, 0.1499], ["Ga", 1.0, 0.3333, 0.1499], ["N", 0.0, 0.5, 0.1622], ["N", 0.1667, 0.8333, 0.1622], ["N", 0.0, 0.0, 0.1622], ["N", 0.1667, 0.3333, 0.1622], ["N", 0.3333, 0.6667, 0.1622], ["N", 0.3333, 0.1667, 0.1622], ["N", 0.5, 0.5, 0.1622], ["N", 0.6667, 0.8333, 0.1622], ["N", 0.5, 0.0, 0.1622], ["N", 0.6667, 0.3333, 0.1622], ["N", 0.8333, 0.6667, 0.1622], ["N", 0.8333, 0.1667, 0.1622], ["Ga", 0.0, 0.5, 0.1999], ["Ga", 0.1667, 0.8333, 0.1999], ["Ga", 0.0, 0.0, 0.1999], ["Ga", 0.1667, 0.3333, 0.1999], ["Ga", 0.3333, 0.6667, 0.1999], ["Ga", 0.3333, 0.1667, 0.1999], ["Ga", 0.5, 0.5, 0.1999], ["Ga", 0.6667, 0.8333, 0.1999], ["Ga", 0.5, 0.0, 0.1999], ["Ga", 0.6667, 0.3333, 0.1999], ["Ga", 0.8333, 0.6667, 0.1999], ["Ga", 0.8333, 0.1667, 0.1999], ["N", 0.1667, 0.6667, 0.2122], ["N", 0.3333, 1.0, 0.2122], ["N", 0.1667, 0.1667, 0.2122], ["N", 0.3333, 0.5, 0.2122], ["N", 0.5, 0.8333, 0.2122], ["N", 0.5, 0.3333, 0.2122], ["N", 0.6667, 0.6667, 0.2122], ["N", 0.8333, 1.0, 0.2122], ["N", 0.6667, 0.1667, 0.2122], ["N", 0.8333, 0.5, 0.2122], ["N", 0.0, 0.8333, 0.2122], ["N", 1.0, 0.3333, 0.2122], ["H", 0.3333, 1.0, 0.2319], ["H", 0.1667, 0.1667, 0.2319], ["H", 0.3333, 0.5, 0.2319], ["H", 0.5, 0.8333, 0.2319], ["H", 0.6667, 0.6667, 0.2319], ["H", 0.6667, 0.1667, 0.2319], ["H", 0.8333, 0.5, 0.2319], ["H", 0.0, 0.8333, 0.2319], ["H", 1.0, 0.3333, 0.2319], ["O", 0.7962, 0.2765, 0.912], ["Sr", 0.1417, 0.9904, 0.6025], ["Sr", 0.8964, 0.8349, 0.883], ["O", 0.3014, 0.2022, 0.9632], ["Sr", 0.5052, 0.3665, 0.8104], ["O", 0.1586, 0.6659, 0.6788], ["Dy", 0.3259, 0.804, 0.945], ["O", 0.7406, 0.8176, 0.6288], ["O", 0.9039, 0.2197, 0.5743], ["O", 0.2624, 0.1906, 0.8028], ["O", 0.1491, 0.6651, 0.9158], ["O", 0.3596, 0.7957, 0.6257], ["O", 0.8488, 0.7255, 0.9646], ["Dy", 0.1448, 0.6673, 0.6004], ["Sr", 0.2338, 0.8582, 0.887], ["O", 0.6578, 0.7512, 0.8529], ["O", 0.9574, 0.9564, 0.576], ["O", 0.4709, 0.6019, 0.9088], ["Dy", 0.9903, 0.7039, 0.9378], ["O", 0.5467, 0.5136, 0.7687], ["O", 0.6917, 0.0301, 0.8588], ["Sr", 0.0194, 0.4249, 0.72], ["O", 0.9104, 0.9107, 0.798], ["Dy", 0.9375, 0.3485, 0.9435], ["O", 0.2227, 0.87, 0.7382], ["O", 0.0417, 0.7516, 0.6263], ["O", 0.6184, 0.9009, 0.8016], ["O", 0.3445, 0.7327, 0.8608], ["Sr", 0.6803, 0.1848, 0.6995], ["Sr", 0.885, 0.035, 0.7274], ["O", 0.3438, 0.0743, 0.6281], ["O", 0.0997, 0.9133, 0.6818], ["Sr", 0.6057, 0.1517, 0.8348], ["O", 0.8106, 0.0448, 0.685], ["O", 0.7451, 0.8954, 0.9098], ["O", 0.3349, 0.4402, 0.6233], ["O", 0.4363, 0.982, 0.6808], ["Sr", 0.1194, 0.6319, 0.8332], ["O", 0.1987, 0.827, 0.8033], ["Dy", 0.5599, 0.8377, 0.8837], ["O", 0.8361, 0.4428, 0.6972], ["O", 0.547, 0.5183, 0.5775], ["Dy", 0.8298, 0.3253, 0.5986], ["O", 0.1507, 0.1513, 0.7389], ["Sr", 0.1583, 0.3004, 0.83], ["O", 0.0752, 0.9054, 0.9151], ["Sr", 0.9969, 0.7212, 0.7173], ["O", 0.1699, 0.8432, 0.9642], ["O", 0.556, 0.99, 0.573], ["Sr", 0.2994, 0.0831, 0.7128], ["Sr", 0.8705, 0.8734, 0.6711], ["Sr", 0.9089, 0.1779, 0.8834], ["Sr", 0.0958, 0.942, 0.8275], ["Sr", 0.8467, 0.4656, 0.8802], ["O", 0.6841, 0.1304, 0.6226], ["Sr", 0.2794, 0.3785, 0.7625], ["O", 0.4832, 0.011, 0.9642], ["Sr", 0.9437, 0.5467, 0.6573], ["O", 0.4573, 0.9127, 0.9111], ["Sr", 0.2825, 0.5559, 0.6576], ["O", 0.0119, 0.5413, 0.9642], ["O", 0.332, 0.6401, 0.9656], ["O", 0.2862, 0.2004, 0.5757], ["Sr", 0.6793, 0.0293, 0.9394], ["Sr", 0.2229, 0.5256, 0.8898], ["O", 0.6704, 0.2667, 0.793], ["O", 0.9636, 0.5393, 0.7543], ["Sr", 0.2045, 0.6873, 0.7684], ["Sr", 0.554, 0.6489, 0.7192], ["O", 0.789, 0.6176, 0.9101], ["Sr", 0.1656, 0.3606, 0.5921], ["Dy", 0.7814, 0.9384, 0.8298], ["Sr", 0.3228, 0.4446, 0.9451], ["O", 0.0974, 0.306, 0.9221], ["O", 0.2785, 0.6024, 0.5753], ["Sr", 0.5893, 0.0501, 0.7637], ["O", 0.9017, 0.1626, 0.9659], ["O", 0.6562, 0.8388, 0.9643], ["Dy", 0.4717, 0.0106, 0.6078], ["O", 0.8365, 0.2146, 0.7435], ["O", 0.0254, 0.4049, 0.8601], ["Sr", 0.5311, 0.2463, 0.9438], ["O", 0.2674, 0.5487, 0.7336], ["O", 0.5425, 0.4987, 0.9623], ["O", 0.392, 0.4576, 0.8405], ["O", 0.6621, 0.7983, 0.5732], ["Sr", 0.6041, 0.919, 0.6591], ["O", 0.205, 0.8539, 0.5762], ["O", 0.4845, 0.6993, 0.6803], ["Sr", 0.915, 0.3488, 0.7825], ["Sr", 0.4613, 0.3262, 0.607], ["Sr", 0.778, 0.9997, 0.5968], ["Sr", 0.6918, 0.4102, 0.7497], ["Sr", 0.4827, 0.6701, 0.603], ["O", 0.6518, 0.317, 0.5787], ["Sr", 0.0682, 0.0759, 0.9424], ["O", 0.1676, 0.4799, 0.7982], ["O", 0.0273, 0.4532, 0.6227], ["Sr", 0.4368, 0.6764, 0.8235], ["Sr", 0.1511, 0.9976, 0.7715], ["Sr", 0.5626, 0.5184, 0.8725], ["Sr", 0.7041, 0.7761, 0.7712], ["Dy", 0.2419, 0.8807, 0.658], ["O", 0.5878, 0.8598, 0.7397], ["O", 0.5322, 0.192, 0.7319], ["O", 0.6349, 0.3604, 0.8537], ["O", 0.9846, 0.0569, 0.8523], ["Dy", 0.6703, 0.6937, 0.9372], ["O", 0.8109, 0.7736, 0.7225], ["O", 0.73, 0.3119, 0.9662], ["Sr", 0.367, 0.7891, 0.7121], ["O", 0.967, 0.5253, 0.5746], ["O", 0.0287, 0.747, 0.8588], ["Sr", 0.8002, 0.712, 0.5941]]}, "structure_after_r2scan": {"lattice_angstrom": [[9.567, 5.524, 0.0], [-9.567, 5.524, 0.0], [0.0, 0.0, 51.967]], "sites_fractional": [["Ga", 0.9971, 0.5069, 0.5407], ["Ga", 0.1753, 0.8378, 0.5412], ["Ga", 0.9888, 0.9932, 0.5419], ["Ga", 0.1671, 0.3323, 0.531], ["Ga", 0.3254, 0.6582, 0.5416], ["Ga", 0.3263, 0.1708, 0.5426], ["Ga", 0.5087, 0.501, 0.5433], ["Ga", 0.66, 0.83, 0.54], ["Ga", 0.5052, 0.9985, 0.5407], ["Ga", 0.6589, 0.3282, 0.5431], ["Ga", 0.8338, 0.6651, 0.5312], ["Ga", 0.8383, 0.1726, 0.5402], ["N", 0.1655, 0.6679, 0.5276], ["N", 0.3384, 0.008, 0.529], ["N", 0.1562, 0.1585, 0.527], ["N", 0.3394, 0.4985, 0.5279], ["N", 0.4912, 0.8244, 0.5275], ["N", 0.4968, 0.3316, 0.5288], ["N", 0.6665, 0.6659, 0.5264], ["N", 0.8287, 0.0009, 0.5279], ["N", 0.6708, 0.1705, 0.5281], ["N", 0.8257, 0.4933, 0.527], ["N", 0.004, 0.8343, 0.5278], ["N", 0.0028, 0.342, 0.5268], ["Ga", 0.1671, 0.6673, 0.4905], ["Ga", 0.3352, 0.002, 0.4912], ["Ga", 0.1659, 0.1628, 0.4894], ["Ga", 0.3378, 0.5034, 0.4898], ["Ga", 0.4984, 0.8324, 0.4905], ["Ga", 0.4999, 0.3331, 0.4914], ["Ga", 0.664, 0.6664, 0.4892], ["Ga", 0.8326, 0.0002, 0.4906], ["Ga", 0.6668, 0.1673, 0.4908], ["Ga", 0.8315, 0.4958, 0.4894], ["Ga", 0.0035, 0.8361, 0.4897], ["Ga", 0.9977, 0.3343, 0.4892], ["N", 0.0, 0.5, 0.4776], ["N", 0.1667, 0.8333, 0.4776], ["N", 0.0, 0.0, 0.4776], ["N", 0.1667, 0.3333, 0.4776], ["N", 0.3333, 0.6667, 0.4776], ["N", 0.3333, 0.1667, 0.4776], ["N", 0.5, 0.5, 0.4776], ["N", 0.6667, 0.8333, 0.4776], ["N", 0.5, 0.0, 0.4776], ["N", 0.6667, 0.3333, 0.4776], ["N", 0.8333, 0.6667, 0.4776], ["N", 0.8333, 0.1667, 0.4776], ["Ga", 0.0, 0.5, 0.44], ["Ga", 0.1667, 0.8333, 0.44], ["Ga", 0.0, 0.0, 0.44], ["Ga", 0.1667, 0.3333, 0.44], ["Ga", 0.3333, 0.6667, 0.44], ["Ga", 0.3333, 0.1667, 0.44], ["Ga", 0.5, 0.5, 0.44], ["Ga", 0.6667, 0.8333, 0.44], ["Ga", 0.5, 0.0, 0.44], ["Ga", 0.6667, 0.3333, 0.44], ["Ga", 0.8333, 0.6667, 0.44], ["Ga", 0.8333, 0.1667, 0.44], ["N", 0.1667, 0.6667, 0.4276], ["N", 0.3333, 1.0, 0.4276], ["N", 0.1667, 0.1667, 0.4276], ["N", 0.3333, 0.5, 0.4276], ["N", 0.5, 0.8333, 0.4276], ["N", 0.5, 0.3333, 0.4276], ["N", 0.6667, 0.6667, 0.4276], ["N", 0.8333, 1.0, 0.4276], ["N", 0.6667, 0.1667, 0.4276], ["N", 0.8333, 0.5, 0.4276], ["N", 0.0, 0.8333, 0.4276], ["N", 1.0, 0.3333, 0.4276], ["Ga", 0.1667, 0.6667, 0.39], ["Ga", 0.3333, 1.0, 0.39], ["Ga", 0.1667, 0.1667, 0.39], ["Ga", 0.3333, 0.5, 0.39], ["Ga", 0.5, 0.8333, 0.39], ["Ga", 0.5, 0.3333, 0.39], ["Ga", 0.6667, 0.6667, 0.39], ["Ga", 0.8333, 1.0, 0.39], ["Ga", 0.6667, 0.1667, 0.39], ["Ga", 0.8333, 0.5, 0.39], ["Ga", 0.0, 0.8333, 0.39], ["Ga", 1.0, 0.3333, 0.39], ["N", 0.0, 0.5, 0.3777], ["N", 0.1667, 0.8333, 0.3777], ["N", 0.0, 0.0, 0.3777], ["N", 0.1667, 0.3333, 0.3777], ["N", 0.3333, 0.6667, 0.3777], ["N", 0.3333, 0.1667, 0.3777], ["N", 0.5, 0.5, 0.3777], ["N", 0.6667, 0.8333, 0.3777], ["N", 0.5, 0.0, 0.3777], ["N", 0.6667, 0.3333, 0.3777], ["N", 0.8333, 0.6667, 0.3777], ["N", 0.8333, 0.1667, 0.3777], ["Ga", 0.0, 0.5, 0.34], ["Ga", 0.1667, 0.8333, 0.34], ["Ga", 0.0, 0.0, 0.34], ["Ga", 0.1667, 0.3333, 0.34], ["Ga", 0.3333, 0.6667, 0.34], ["Ga", 0.3333, 0.1667, 0.34], ["Ga", 0.5, 0.5, 0.34], ["Ga", 0.6667, 0.8333, 0.34], ["Ga", 0.5, 0.0, 0.34], ["Ga", 0.6667, 0.3333, 0.34], ["Ga", 0.8333, 0.6667, 0.34], ["Ga", 0.8333, 0.1667, 0.34], ["N", 0.1667, 0.6667, 0.3277], ["N", 0.3333, 1.0, 0.3277], ["N", 0.1667, 0.1667, 0.3277], ["N", 0.3333, 0.5, 0.3277], ["N", 0.5, 0.8333, 0.3277], ["N", 0.5, 0.3333, 0.3277], ["N", 0.6667, 0.6667, 0.3277], ["N", 0.8333, 1.0, 0.3277], ["N", 0.6667, 0.1667, 0.3277], ["N", 0.8333, 0.5, 0.3277], ["N", 0.0, 0.8333, 0.3277], ["N", 1.0, 0.3333, 0.3277], ["H", 0.3333, 1.0, 0.3081], ["H", 0.1667, 0.1667, 0.3081], ["H", 0.3333, 0.5, 0.3081], ["H", 0.5, 0.8333, 0.3081], ["H", 0.6667, 0.6667, 0.3081], ["H", 0.6667, 0.1667, 0.3081], ["H", 0.8333, 0.5, 0.3081], ["H", 0.0, 0.8333, 0.3081], ["H", 1.0, 0.3333, 0.3081], ["Ga", 0.0037, 0.5156, 0.9987], ["Ga", 0.1714, 0.8384, 0.999], ["Ga", 0.9949, 0.9953, 0.008], ["Ga", 0.1651, 0.3352, 0.0071], ["Ga", 0.3352, 0.6643, 1.0], ["Ga", 0.3318, 0.1706, 0.9969], ["Ga", 0.5146, 0.4988, 0.9975], ["Ga", 0.6608, 0.8304, 0.9986], ["Ga", 0.4993, 0.0036, 0.9991], ["Ga", 0.6823, 0.3329, 0.999], ["Ga", 0.8335, 0.6743, 0.9981], ["Ga", 0.8385, 0.1655, 0.9989], ["N", 0.1721, 0.672, 0.0126], ["N", 0.3334, 0.0075, 0.0119], ["N", 0.1641, 0.1661, 0.0129], ["N", 0.3405, 0.4963, 0.0117], ["N", 0.4976, 0.8345, 0.0123], ["N", 0.5065, 0.3296, 0.0106], ["N", 0.6669, 0.6684, 0.0123], ["N", 0.8293, 0.9966, 0.0131], ["N", 0.6723, 0.1624, 0.0126], ["N", 0.8357, 0.5087, 0.0121], ["N", 0.0034, 0.8333, 0.0131], ["N", 0.0001, 0.3413, 0.012], ["Ga", 0.1674, 0.6674, 0.0496], ["Ga", 0.3337, 0.001, 0.0491], ["Ga", 0.1688, 0.1665, 0.0513], ["Ga", 0.3376, 0.5025, 0.0501], ["Ga", 0.4999, 0.8344, 0.0493], ["Ga", 0.5015, 0.3329, 0.0485], ["Ga", 0.6669, 0.667, 0.0493], ["Ga", 0.8295, 0.9992, 0.0506], ["Ga", 0.6663, 0.1656, 0.0495], ["Ga", 0.833, 0.5012, 0.0493], ["Ga", 0.0003, 0.8299, 0.0506], ["Ga", 0.9972, 0.3348, 0.0502], ["N", 0.0, 0.5, 0.0623], ["N", 0.1667, 0.8333, 0.0623], ["N", 0.0, 0.0, 0.0623], ["N", 0.1667, 0.3333, 0.0623], ["N", 0.3333, 0.6667, 0.0623], ["N", 0.3333, 0.1667, 0.0623], ["N", 0.5, 0.5, 0.0623], ["N", 0.6667, 0.8333, 0.0623], ["N", 0.5, 0.0, 0.0623], ["N", 0.6667, 0.3333, 0.0623], ["N", 0.8333, 0.6667, 0.0623], ["N", 0.8333, 0.1667, 0.0623], ["Ga", 0.0, 0.5, 0.1], ["Ga", 0.1667, 0.8333, 0.1], ["Ga", 0.0, 0.0, 0.1], ["Ga", 0.1667, 0.3333, 0.1], ["Ga", 0.3333, 0.6667, 0.1], ["Ga", 0.3333, 0.1667, 0.1], ["Ga", 0.5, 0.5, 0.1], ["Ga", 0.6667, 0.8333, 0.1], ["Ga", 0.5, 0.0, 0.1], ["Ga", 0.6667, 0.3333, 0.1], ["Ga", 0.8333, 0.6667, 0.1], ["Ga", 0.8333, 0.1667, 0.1], ["N", 0.1667, 0.6667, 0.1123], ["N", 0.3333, 1.0, 0.1123], ["N", 0.1667, 0.1667, 0.1123], ["N", 0.3333, 0.5, 0.1123], ["N", 0.5, 0.8333, 0.1123], ["N", 0.5, 0.3333, 0.1123], ["N", 0.6667, 0.6667, 0.1123], ["N", 0.8333, 1.0, 0.1123], ["N", 0.6667, 0.1667, 0.1123], ["N", 0.8333, 0.5, 0.1123], ["N", 0.0, 0.8333, 0.1123], ["N", 1.0, 0.3333, 0.1123], ["Ga", 0.1667, 0.6667, 0.1499], ["Ga", 0.3333, 1.0, 0.1499], ["Ga", 0.1667, 0.1667, 0.1499], ["Ga", 0.3333, 0.5, 0.1499], ["Ga", 0.5, 0.8333, 0.1499], ["Ga", 0.5, 0.3333, 0.1499], ["Ga", 0.6667, 0.6667, 0.1499], ["Ga", 0.8333, 1.0, 0.1499], ["Ga", 0.6667, 0.1667, 0.1499], ["Ga", 0.8333, 0.5, 0.1499], ["Ga", 0.0, 0.8333, 0.1499], ["Ga", 1.0, 0.3333, 0.1499], ["N", 0.0, 0.5, 0.1622], ["N", 0.1667, 0.8333, 0.1622], ["N", 0.0, 0.0, 0.1622], ["N", 0.1667, 0.3333, 0.1622], ["N", 0.3333, 0.6667, 0.1622], ["N", 0.3333, 0.1667, 0.1622], ["N", 0.5, 0.5, 0.1622], ["N", 0.6667, 0.8333, 0.1622], ["N", 0.5, 0.0, 0.1622], ["N", 0.6667, 0.3333, 0.1622], ["N", 0.8333, 0.6667, 0.1622], ["N", 0.8333, 0.1667, 0.1622], ["Ga", 0.0, 0.5, 0.1999], ["Ga", 0.1667, 0.8333, 0.1999], ["Ga", 0.0, 0.0, 0.1999], ["Ga", 0.1667, 0.3333, 0.1999], ["Ga", 0.3333, 0.6667, 0.1999], ["Ga", 0.3333, 0.1667, 0.1999], ["Ga", 0.5, 0.5, 0.1999], ["Ga", 0.6667, 0.8333, 0.1999], ["Ga", 0.5, 0.0, 0.1999], ["Ga", 0.6667, 0.3333, 0.1999], ["Ga", 0.8333, 0.6667, 0.1999], ["Ga", 0.8333, 0.1667, 0.1999], ["N", 0.1667, 0.6667, 0.2122], ["N", 0.3333, 1.0, 0.2122], ["N", 0.1667, 0.1667, 0.2122], ["N", 0.3333, 0.5, 0.2122], ["N", 0.5, 0.8333, 0.2122], ["N", 0.5, 0.3333, 0.2122], ["N", 0.6667, 0.6667, 0.2122], ["N", 0.8333, 1.0, 0.2122], ["N", 0.6667, 0.1667, 0.2122], ["N", 0.8333, 0.5, 0.2122], ["N", 0.0, 0.8333, 0.2122], ["N", 1.0, 0.3333, 0.2122], ["H", 0.3333, 1.0, 0.2319], ["H", 0.1667, 0.1667, 0.2319], ["H", 0.3333, 0.5, 0.2319], ["H", 0.5, 0.8333, 0.2319], ["H", 0.6667, 0.6667, 0.2319], ["H", 0.6667, 0.1667, 0.2319], ["H", 0.8333, 0.5, 0.2319], ["H", 0.0, 0.8333, 0.2319], ["H", 1.0, 0.3333, 0.2319], ["O", 0.7896, 0.2716, 0.9127], ["Sr", 0.139, 0.9836, 0.6027], ["Sr", 0.8935, 0.8311, 0.8829], ["O", 0.3018, 0.2015, 0.9631], ["Sr", 0.4997, 0.3576, 0.809], ["O", 0.1549, 0.6585, 0.6784], ["Dy", 0.3232, 0.8026, 0.9449], ["O", 0.7362, 0.8117, 0.629], ["O", 0.8997, 0.2162, 0.5744], ["O", 0.255, 0.1821, 0.8023], ["O", 0.1482, 0.6644, 0.9163], ["O", 0.3585, 0.7919, 0.6257], ["O", 0.8495, 0.7291, 0.9646], ["Dy", 0.1456, 0.6641, 0.6006], ["Sr", 0.2318, 0.854, 0.8867], ["O", 0.6532, 0.7458, 0.8529], ["O", 0.9562, 0.9556, 0.576], ["O", 0.4705, 0.6, 0.9086], ["Dy", 0.9885, 0.7029, 0.9375], ["O", 0.5399, 0.5028, 0.7673], ["O", 0.6865, 0.0224, 0.8586], ["Sr", 0.0113, 0.4123, 0.7201], ["O", 0.904, 0.8977, 0.7984], ["Dy", 0.9339, 0.3463, 0.9436], ["O", 0.2128, 0.8584, 0.7382], ["O", 0.0434, 0.7467, 0.6267], ["O", 0.6135, 0.8878, 0.8013], ["O", 0.3402, 0.726, 0.8613], ["Sr", 0.6741, 0.1731, 0.6995], ["Sr", 0.8765, 0.0239, 0.7278], ["O", 0.3412, 0.0705, 0.6281], ["O", 0.098, 0.9056, 0.6817], ["Sr", 0.5963, 0.1425, 0.835], ["O", 0.8055, 0.0363, 0.6851], ["O", 0.7414, 0.8901, 0.9098], ["O", 0.3328, 0.4354, 0.6234], ["O", 0.4313, 0.9711, 0.6806], ["Sr", 0.1132, 0.6243, 0.8334], ["O", 0.1936, 0.8188, 0.8036], ["Dy", 0.5555, 0.8313, 0.8834], ["O", 0.8306, 0.4321, 0.6967], ["O", 0.5451, 0.5164, 0.5775], ["Dy", 0.8289, 0.323, 0.5986], ["O", 0.1427, 0.1416, 0.7387], ["Sr", 0.154, 0.2935, 0.8296], ["O", 0.0747, 0.9033, 0.915], ["Sr", 0.9902, 0.7092, 0.7166], ["O", 0.1689, 0.8434, 0.9642], ["O", 0.5516, 0.9908, 0.5735], ["Sr", 0.2925, 0.0714, 0.7129], ["Sr", 0.8683, 0.8662, 0.6717], ["Sr", 0.9021, 0.1729, 0.883], ["Sr", 0.0915, 0.9347, 0.8274], ["Sr", 0.8403, 0.4606, 0.8803], ["O", 0.6855, 0.1312, 0.6228], ["Sr", 0.2719, 0.3693, 0.7619], ["O", 0.4825, 0.009, 0.9642], ["Sr", 0.9417, 0.5373, 0.6572], ["O", 0.4549, 0.9093, 0.911], ["Sr", 0.2752, 0.5425, 0.6585], ["O", 0.0073, 0.5407, 0.9642], ["O", 0.327, 0.6369, 0.9655], ["O", 0.2845, 0.1962, 0.5757], ["Sr", 0.6764, 0.0245, 0.9388], ["Sr", 0.2165, 0.5221, 0.8903], ["O", 0.6616, 0.2565, 0.7933], ["O", 0.954, 0.5275, 0.7538], ["Sr", 0.1936, 0.6762, 0.7684], ["Sr", 0.5497, 0.6407, 0.7193], ["O", 0.7894, 0.6164, 0.9108], ["Sr", 0.1611, 0.3555, 0.5928], ["Dy", 0.7764, 0.931, 0.8297], ["Sr", 0.3229, 0.4443, 0.9446], ["O", 0.0931, 0.3043, 0.9224], ["O", 0.277, 0.5979, 0.5753], ["Sr", 0.5847, 0.0404, 0.7639], ["O", 0.8984, 0.1615, 0.966], ["O", 0.6513, 0.8345, 0.9642], ["Dy", 0.4724, 0.0077, 0.6092], ["O", 0.8282, 0.2049, 0.7437], ["O", 0.0192, 0.4016, 0.861], ["Sr", 0.5318, 0.2419, 0.9426], ["O", 0.2587, 0.5409, 0.7337], ["O", 0.5416, 0.4998, 0.9625], ["O", 0.3888, 0.4511, 0.8394], ["O", 0.6595, 0.7979, 0.5736], ["Sr", 0.5986, 0.9068, 0.6596], ["O", 0.1985, 0.8471, 0.576], ["O", 0.4772, 0.6884, 0.6804], ["Sr", 0.9055, 0.3405, 0.7827], ["Sr", 0.4583, 0.3213, 0.607], ["Sr", 0.7775, 0.9971, 0.5977], ["Sr", 0.6844, 0.3988, 0.7486], ["Sr", 0.4796, 0.6656, 0.6036], ["O", 0.6536, 0.3188, 0.5786], ["Sr", 0.0671, 0.0739, 0.942], ["O", 0.1595, 0.4723, 0.7987], ["O", 0.0289, 0.4487, 0.6221], ["Sr", 0.4299, 0.6702, 0.8231], ["Sr", 0.1428, 0.9869, 0.7713], ["Sr", 0.5557, 0.5114, 0.8717], ["Sr", 0.6981, 0.7651, 0.7714], ["Dy", 0.2376, 0.8716, 0.6579], ["O", 0.5856, 0.8517, 0.7395], ["O", 0.5252, 0.1773, 0.7318], ["O", 0.6271, 0.3511, 0.8542], ["O", 0.9796, 0.0508, 0.8523], ["Dy", 0.6691, 0.6919, 0.9367], ["O", 0.8068, 0.7666, 0.7207], ["O", 0.7272, 0.3114, 0.9662], ["Sr", 0.3612, 0.78, 0.7123], ["O", 0.9665, 0.5234, 0.5747], ["O", 0.0252, 0.7414, 0.8594], ["Sr", 0.7957, 0.7077, 0.5939]]}, "definitions": "The barrier for holes is the channel's valence edge less the insulator's, and that for electrons is the insulator's conduction edge less the channel's. By our own rule, the glass's valence edge passes over one filled level for every 20 anions, which in oxides usually puts it 0.2 to 0.7 eV under the highest, and with nitrogen can put it further. Its conduction edge passes over up to as many empty levels that are spread over fewer than ten atoms.", "run_times": ["r²SCAN and HSE06 on the channel's crystal in our DFT code (4 atoms): 11 s on 16 vCPUs (Intel Xeon).", "melt, quench and vibrations of the glass with PET-MAD, 6 runs (105 atoms): 1,818 to 2,003 s each on 4 vCPUs (AMD EPYC).", "r²SCAN relaxation of the glass in our DFT code, 6 runs (105 atoms): 245 to 2,579 s each on 16 vCPUs (Intel Xeon).", "levels of the glass in our DFT code, once with HSE06 and twice with dielectric-dependent PBE0, 6 runs (105 atoms): 452 to 1,452 s each on 16 vCPUs (Intel Xeon).", "melt and quench of the insulator on the channel with PET-MAD, 10 runs (282 atoms): 1,209 to 2,496 s each on 16 vCPUs (AMD EPYC).", "r²SCAN relaxation of the stack in our DFT code, 10 runs (372 atoms): 518 to 2,574 s each on 16 vCPUs (Intel Xeon)."]}